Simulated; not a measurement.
{"formula": "LaCu4P3", "space_group": "P4/nmm", "property": "Bader charges", "method": {"name": "r²SCAN, with Bader's analysis of the density", "program": "our DFT code", "known_error": "In our tests on over 100 crystals, our DFT code's and VASP's mean charges of an element differed by 0.01 e in the median, and by about 0.3 e at most, in perchlorates, where our DFT code's match a calculation with all the electrons."}, "notes": ["A Bader charge is not an oxidation state: in a salt it's usually smaller, and in an alloy it also counts how the atoms share the space.", "Our own script averages the atoms' charges, and gives any maximum of the density on a bond between two like atoms of a non-metal or metalloid to those atoms.", "Electrons between the atoms, as in an electride, count as an atom's unless the density has a maximum there."], "values": {"mean_charges_e": {"La": 1.55, "Cu": 0.23, "P": -0.83}, "mean_basin_volumes_Å3": {"La": 19.7, "Cu": 12.3, "P": 18.0}}, "structure": {"origin_choice": 2, "cell": {"a": 5.799, "c": 7.311}, "sites": [["La", "2c", 0.25, 0.25, 0.025], ["Cu", "8j", 0.0228, 0.0228, 0.6725], ["P", "2c", 0.25, 0.25, 0.4703], ["P", "4f", 0.75, 0.25, 0.1562]], "relaxed_in": "r²SCAN", "starting_structure": "a measured one from the Crystallography Open Database"}, "ground_state": {"method": "r²SCAN", "program": "our DFT code", "energy_above_hull_meV_per_atom": 11, "magnetic_order": "none"}, "run_times": {"this_property": ["Our DFT code, r²SCAN single point with Bader charges (16 atoms, 360 k-points): 38 s on 4 vCPUs (AMD EPYC)."]}}